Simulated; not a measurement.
{"formula": "Nb3Au2", "space_group": "I4/mmm", "property": "barrier to an atom's migration", "of": {"atom": "Nb", "mechanism": "interstitial", "path": "the easiest"}, "method": {"name": "r²SCAN in a supercell, on paths from nudged elastic bands in the learned potential PET-MAD", "program": "The DFT code, with UPET 0.3.1 and ASE 3.30 for the paths", "known_error": ""}, "notes": ["The barrier is the least energy, above the lowest form of one isolated interstitial, at which the hops that were found join into an endless path. The energy to make the interstitial, its binding to other defects, and zero-point motion are left out.", "The supercell has 45 atoms and repeats every 10.2 Å, with the crystal's lattice held. The interstitial is neutral, since the crystal is a metal.", "The potential's own figures and the hops' lengths come from structures that the learned potential PET-MAD relaxed and DFT didn't. The potential was trained on r²SCAN.", "An element's sites are numbered in the order in which the structure lists them.", "The search follows a limited number of forms and hops, and can miss a lower path.", "Fixed settings of the search for hops, unless a run says otherwise: BFGS relaxes the defect's forms to 0.015 eV/Å or for 150 steps, whichever comes first. Each hop is first relaxed halfway along, in up to 5 of the roomiest ways past the atoms in between. Only hops that may bear on a barrier, and a few more, get a band, by one of those ways. Another way gets one only if its middle lies below that band's top, so a lower way can be missed. A band starts with 5 to 9 images between its ends, and has springs of 1 eV/Å² and the improved tangent. FIRE moves it to 0.3 eV/Å or for 25 steps, and then, with its top image climbing and looser limits for the others, to 0.04 eV/Å or for 80 steps. A band that passes a resting place is split there. A top image that hasn't settled is then moved on its own, by BFGS. A hop is given up if its ends relax to other places, if over 0.12 eV/Å is left on its top image, or if an atom jumps over 2.2 Å between images. In a larger cell BFGS relaxes each form and saddle to 0.01 eV/Å or for 110 steps, with a saddle kept from moving along its unstable mode, or along its band if none is found. It counts as lost there if its fastest atom's distance to one of its 4 nearest neighbours changes by over 0.3 Å. Any band still running 120 minutes into the search is stopped, and so is any relaxation at 180 minutes.", "Fixed settings of the denser bands in PET-MAD: up to 12 hops that still have no saddle, and may decide the easiest path or the barrier that was asked for, get such bands from two starts, and keep the lower. Those have 7 to 35 images between their ends, whatever number the run has set, and springs of 5 eV/Å². FIRE moves them whole for up to 250 steps, and only then do their top images climb, by BFGS. They are given up 220 minutes into the search, and in this potential the search's other two limits on time are 180 minutes longer than usual.", "Fixed settings of DFT's correction of a hop: it takes up to 10 quasi-Newton steps, which start from the potential's force constants and move no atom over 0.2 Å. They end once the next is predicted to change the energy by under 0.02 eV, or 0.06 after the last that is allowed, and that change is added. A saddle whose first forces reach 0.15 eV/Å (rms) is also tested by a step off it, if any step is left.", "The values leave out spin–orbit coupling."], "caution": "Some of these results are doubtful; see the notes after them.", "values": {"barrier_eV": 0.21, "path_crosses_the_crystal": "along a, or along a like direction in a separate row", "hops_calculated_in_DFT": [{"between": "form A and form A", "atoms_move_by_Å": [1.89, 1.89], "saddle_above_the_lowest_form_eV": 0.21}], "energy_above_the_lowest_form_eV": {"form A": 0.0, "form B": 0.38}, "neighbours_of_the_atom_that_moves_farthest": {"at_the_limiting_saddle": "4 Nb at 2.28 to 2.60 Å and 3 Au at 2.60 to 3.00 Å", "nearest_other_atom_there": "Nb at 3.15 Å", "nearest_Nb_when_it_is_on_its_lattice_site": "5 at 2.85 to 3.06 Å"}, "by_the_learned_potential_alone": {"barrier_without_size_correction_eV": 0.2, "energies_along_the_limiting_hop_without_size_correction_eV": [0.0, 0.05, 0.14, 0.2, 0.16, 0.05, 0.0], "limiting_hop_bows_by_Å": 0.2}}, "structure": {"cell": {"a": 3.403, "c": 15.278}, "sites": [["Nb", "2a", 0, 0, 0], ["Nb", "4e", 0, 0, 0.3999], ["Au", "4e", 0, 0, 0.1994]], "relaxed_in": "r²SCAN", "starting_structure": "a measured one from the Crystallography Open Database"}, "ground_state": {"method": "r²SCAN", "program": "dft", "energy_above_hull_meV_per_atom": 0, "magnetic_order": "none"}, "notes_on_the_results": {"notes": ["As the potential relaxes it in this supercell, without DFT, the interstitial can rest in several forms. Form A is at (0.00, 0.50, 0.15), with 2 Nb at 2.36 Å and 4 Au at 2.50 to 2.83 Å. Form B, which is 0.62 eV higher, is a pair of Nb atoms 2.35 Å apart, in place of one on a site of Nb1. Form C, which is 0.62 eV higher, is at (0.00, 0.50, 0.25), with 4 Au at 2.48 Å and 4 Nb at 2.80 Å.", "The barrier isn't corrected for the strain between the defect and its periodic copies, which is often worth 0.1 eV. The potential's correction, from a cell of 270 atoms (17.9 Å), wasn't applied, since the potential misses r²SCAN's energy for a form or saddle here by over 0.2 eV. With the larger cell's energies, the potential's own barrier would go from 0.20 to 0.31 eV. No elastic band was run there, and its forms and saddles were only relaxed again, so one of them may have turned into another.", "On the potential's interstitial and saddle, r²SCAN found forces of 0.20 eV/Å (rms). Relaxing them in r²SCAN moved atoms by up to 0.12 Å. That took 2 steps for the interstitial and 3 steps for the saddle.", "Of 21 candidate hops, the potential has a finished band for 11. The search dropped 2 of the 21 beforehand, for lying over about 5 eV halfway or for sliding to another resting place. With no correction for the cell's size, it has the limiting hop's top at 0.20 eV. The lowest hops that this calculation left to the potential are one from form A to form A, of 2.40 Å along ⟨110⟩, with its top at 0.42 eV; one from form A to form A, in which 2 atoms move together, by 1.89 and 1.89 Å, at 0.43 eV; one from form A to form B, in which 3 atoms move together, by 1.89, 1.73 and 1.20 Å, at 0.62 eV. Those with no finished band include one from form B to form B, in which 4 atoms move, by 1.68, 1.68, 1.14 and 1.14 Å, whose roughly relaxed middle lies at 0.43 eV (though its saddle is probably over 0.62).", "By the potential alone, on structures that it relaxed and with its size corrections, joining hops into one network in the ab plane takes 0.05 eV more than its own easiest path.", "No barrier is given for all three directions, since DFT didn't settle the saddle in 10 steps from the learned potential's structure.", "In the supercell the potential has 0.20 eV for the saddle that limits its own easiest path, and on the same structures, with no atom moved, a second potential, PET-OMat, has 0.19 eV."]}, "run_times": {"this_property": ["The learned potential PET-MAD, relaxations and nudged elastic bands for an interstitial's hops, then single points of the smaller cell in PET-OMat (46 atoms, at least 11 paths, minima and saddles relaxed again with 271 atoms): 21 min on 16 vCPUs (AMD EPYC).", "The learned potential PET-MAD, finite-difference Hessian to precondition DFT's steps, 3 runs (46 atoms): 32 to 36 s each on 4 vCPUs (AMD EPYC), summing to 1.7 min.", "r²SCAN single point, 10 runs (46 atoms, 75 k-points): 49 s to 2.0 min each on 16 vCPUs (AMD EPYC), summing to 14 min.", "Together these used 9.3 vCPU-hours."]}}